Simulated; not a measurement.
{"formula": "C14H16Ag2F6N6O8S2", "space_group": "C2/m", "property": "electric field gradients and quadrupole couplings", "method": {"name": "r²SCAN+rVV10", "program": "dft", "known_error": "In our tests on 74 crystals, 83 quadrupole couplings of various elements lay typically 10% from the measured ones, and within 25% four times in five, though small ones can be far off."}, "notes": ["The gradients are for atoms at rest. Vzz is the tensor's principal value of largest size. A coupling is the size of eQVzz/h, for the isotope's tabulated quadrupole moment Q (Stone, IAEA, INDC(NDS)-0833, 2021). A site's number counts its element's sites in the structure's order.", "Our tests had no ²H, and no ¹⁴N in a molecule. Where water or a CH₃, NH₃ or NH₄ group turns, a measured coupling is an average, and can be far smaller.", "The remaining notes are on the crystal's structure and ground state.", "r²SCAN+rVV10 puts Cu's and Ag's filled d levels too high, so such a compound's gap is typically 0.6 to 1.1 eV too narrow, and can close."], "caution": "Some of these results are doubtful; see the notes after them.", "structure": {"cell": {"a": 18.407, "b": 7.132, "c": 8.982, "beta": 99.8}, "sites": [["Ag", "4i", 0.173, 0, 0.3019], ["C", "4i", -0.0031, 0, 0.8507], ["C", "4i", 0.0639, 0, 0.9485], ["C", "4i", 0.3668, 0, 0.0829], ["C", "8j", 0.1167, 0.403, 0.3247], ["C", "8j", 0.242, 0.4028, 0.3416], ["O", "4i", 0.0853, 0, 0.5062], ["O", "4i", 0.3207, 0, 0.3401], ["O", "8j", 0.0657, 0.3283, 0.6777], ["N", "4i", 0.067, 0, 0.0978], ["N", "8j", 0.1793, 0.3057, 0.3314], ["H", "4i", -0.0063, 0, 0.729], ["H", "4i", 0.1156, 0, 0.906], ["H", "8j", 0.0655, 0.326, 0.3191], ["H", "8j", 0.0744, 0.1092, 0.5633], ["H", "8j", 0.2073, 0.1764, 0.6505], ["S", "4i", 0.3918, 0, 0.2907], ["F", "4i", 0.4273, 0, 0.019], ["F", "8j", 0.1734, 0.3482, 0.965]], "relaxed_in": "r²SCAN+rVV10", "starting_structure": "a measured one from the Crystallography Open Database"}, "values": {"sites": {"Ag": {"Vzz_1e21_V_per_m2": -15.6, "asymmetry": 0.75}, "C1": {"Vzz_1e21_V_per_m2": 3.21, "asymmetry": 0.73}, "C2": {"Vzz_1e21_V_per_m2": 3.01, "asymmetry": 0.66}, "C3": {"Vzz_1e21_V_per_m2": -3.96, "asymmetry": 0.02}, "C4": {"Vzz_1e21_V_per_m2": 3.05, "asymmetry": 0.83}, "C5": {"Vzz_1e21_V_per_m2": 3.24, "asymmetry": 0.8}, "O1": {"Vzz_1e21_V_per_m2": -14.9, "asymmetry": 0.77, "isotope": "17O", "quadrupole_coupling_size_MHz": 9.23, "highest_NQR_line_MHz": 2.54}, "O2": {"Vzz_1e21_V_per_m2": 12.1, "asymmetry": 0.28, "isotope": "17O", "quadrupole_coupling_size_MHz": 7.52, "highest_NQR_line_MHz": 2.22}, "O3": {"Vzz_1e21_V_per_m2": 12.0, "asymmetry": 0.26, "isotope": "17O", "quadrupole_coupling_size_MHz": 7.44, "highest_NQR_line_MHz": 2.2}, "N1": {"Vzz_1e21_V_per_m2": -9.12, "asymmetry": 0.48, "Vzz_axis": "at 59° to its shortest bond (to C)", "isotope": "14N", "quadrupole_coupling_size_MHz": 4.51, "highest_NQR_line_MHz": 3.92}, "N2": {"Vzz_1e21_V_per_m2": -7.69, "asymmetry": 0.44, "Vzz_axis": "along b", "isotope": "14N", "quadrupole_coupling_size_MHz": 3.8, "highest_NQR_line_MHz": 3.27}, "H1": {"Vzz_1e21_V_per_m2": 2.69, "asymmetry": 0.07, "isotope": "2H", "quadrupole_coupling_size_MHz": 0.186, "highest_NQR_line_MHz": 0.143}, "H2": {"Vzz_1e21_V_per_m2": 2.83, "asymmetry": 0.07, "isotope": "2H", "quadrupole_coupling_size_MHz": 0.196, "highest_NQR_line_MHz": 0.15}, "H3": {"Vzz_1e21_V_per_m2": 2.73, "asymmetry": 0.07, "isotope": "2H", "quadrupole_coupling_size_MHz": 0.189, "highest_NQR_line_MHz": 0.145}, "H4": {"Vzz_1e21_V_per_m2": 3.86, "asymmetry": 0.13, "isotope": "2H", "quadrupole_coupling_size_MHz": 0.267, "highest_NQR_line_MHz": 0.209}, "H5": {"Vzz_1e21_V_per_m2": 2.77, "asymmetry": 0.06, "isotope": "2H", "quadrupole_coupling_size_MHz": 0.192, "highest_NQR_line_MHz": 0.146}, "S": {"Vzz_1e21_V_per_m2": 2.2, "asymmetry": 0.03, "isotope": "33S", "quadrupole_coupling_size_MHz": 3.7, "highest_NQR_line_MHz": 1.85}, "F1": {"Vzz_1e21_V_per_m2": 27.2, "asymmetry": 0.01}, "F2": {"Vzz_1e21_V_per_m2": 27.3, "asymmetry": 0.01}}}, "ground_state": {"method": "r²SCAN+rVV10", "program": "dft", "energy_above_hull_meV_per_atom": 299, "magnetic_order": "none"}, "notes_on_the_results": {"notes": ["By Löwdin's projections, N1's p orbital along the axis of Vzz holds 1.61 electrons, and the two across it 1.14 each on average; N2's p orbital along the axis of Vzz holds 1.57 electrons, and the two across it 1.16 each on average. These counts move charge from anions to cations, so they compare only between sites with like neighbours, and to about 0.03 electron. In our tests such counts followed large changes of a gradient, but not always those of about 10%.", "Where the asymmetry is near 1, Vzz's sign and axis say little.", "The remaining notes are on the crystal's structure and ground state.", "Its volume ends 8% smaller than in the measured structure from which it began. The calculation leaves out thermal and zero-point expansion."]}, "run_times": {"this_property": ["r²SCAN+rVV10 single point with electric field gradients (54 atoms, 72 k-points): 23 s on 16 vCPUs (AMD EPYC).", "r²SCAN+rVV10 single point (54 atoms, 72 k-points): 33 s on 16 vCPUs (AMD EPYC).", "Together these used 15 vCPU-minutes."]}}